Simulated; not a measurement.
{"formula": "Cs2Ba2US6", "space_group": "C2/m", "property": "orbital make-up of the electronic states", "method": {"name": "r²SCAN+rVV10, with Löwdin's projections of the states", "program": "our DFT code", "known_error": "In our tests on 61 crystals, our DFT code and VASP agreed within 0.05 eV on a centre and 1 point on a share nine times in ten, but another choice of orbitals often changes a share by 10 to 60% of itself, and typically moves a centre by 0.1 eV, or by 0.3 for an early metal's d and 0.7 for a metal's p."}, "notes": ["Our DFT code projects the states on free atoms' orbitals, made orthogonal by Löwdin's method, and our own script averages over energy, so counts and shares are approximate.", "A shell's centre is the mean energy of the middle 80% of its filled states, over all its element's atoms, and its marks are the means around their 10% and 90% points. Its count includes its share of the bonds, so a formally empty shell has one too.", "Energies are from the valence-band top, and states are counted down to −12 eV, or −17 for Cs 5p, Ba 5p, U 6d and S 3p. A shell may have gaps between its marks, so its centre is a mean and needn't be a level. Weight in a distant band can pull a mark far out, and the centre too.", "In reality the 5f states of U are much changed by spin–orbit coupling and by correlation, which are left out, so their figures are only a rough guide.", "The shares of the highest filled and the lowest empty state are means over any states that are degenerate with them. Those within 0.3 eV can differ, since a flatter band nearby can outweigh that state.", "The rest of the states lies in shells that aren't named, such as most elements' outer s, or in no orbital, as between the atoms. Most metals' empty p shells aren't projected on, so their neighbours' counts and shares take in part of that weight.", "The empty d shell of Ba is projected on for the shares, and not for the counts.", "The empty d shell of Cs isn't projected on, so the other atoms' shares take in part of that weight.", "The d shells of Ba and U are wide enough to take in part of the neighbours' states, so their weight in the filled states can be too high.", "These states are calculated without spin–orbit coupling, which would split Ba 5p and Cs 5p.", "The remaining notes are on the crystal's structure and ground state.", "The gap in r²SCAN+rVV10 is typically 20 to 30% too narrow, by our tests.", "With spin–orbit coupling a gap in r²SCAN+rVV10 is usually too narrow, so it needn't be nearer the real one than the gap without."], "structure": {"cell": {"a": 7.724, "b": 12.888, "c": 8.351, "beta": 108.25}, "sites": [["Cs", "4g", 0, 0.1796, 0], ["Ba", "4h", 0, 0.3373, 0.5], ["U", "2c", 0, 0, 0.5], ["S", "4i", 0.2059, 0, 0.3111], ["S", "8j", 0.2026, 0.1416, 0.6843]], "relaxed_in": "r²SCAN+rVV10", "starting_structure": "a calculated one from the Alexandria database"}, "values": {"filled_shells": {"Cs 5p": {"electrons_per_atom": 6.0, "centre_eV": -7.78, "lower_mark_eV": -8.1, "upper_mark_eV": -7.6}, "Ba 5p": {"electrons_per_atom": 6.0, "centre_eV": -11.79, "lower_mark_eV": -12.4, "upper_mark_eV": -10.4}, "U 6d": {"electrons_per_atom": 2.9, "centre_eV": null, "lower_mark_eV": null, "upper_mark_eV": -1.8}, "U 5f": {"electrons_per_atom": 2.7, "centre_eV": -0.92, "lower_mark_eV": -1.4, "upper_mark_eV": -0.7}, "S 3p": {"electrons_per_atom": 4.9, "centre_eV": -1.26, "lower_mark_eV": -2.3, "upper_mark_eV": -0.3}}, "shares_within_0.3_eV_of_the_valence_band_top_percent": {"S 3p": 93, "Ba 5d": 3, "U 5f": 1, "the rest": 3}, "shares_within_0.3_eV_of_the_conduction_band_bottom_percent": {"U 5f": 99, "Ba 5d": 1}, "shares_of_the_highest_filled_state_percent": {"S 3p": 97, "the rest": 3}, "shares_of_the_lowest_empty_state_percent": {"U 5f": 98, "Ba 5d": 1}}, "ground_state": {"method": "r²SCAN+rVV10", "program": "our DFT code", "energy_above_hull_meV_per_atom": 59, "magnetic_order": "none"}, "notes_on_the_results": {"notes": ["Part of U 6d lies far down, among the s bands, which pull its lower mark down to −11.4 eV, and can pull its centre too, which comes out at −3.89 eV, so neither is given as a value.", "The highest energy at which Cs 5p holds most of the states is −7.59 eV, and the next band begins 5.05 eV above that. The highest energy at which Ba 5p holds most of the states is −11.59 eV, with no empty range between that and the next filled states."]}, "run_times": {"this_property": ["Our DFT code, r²SCAN+rVV10 single point with density of states, 2 runs (11 atoms, 4×4×4 k-mesh, 567-point k-mesh for the density of states): 27 to 32 s each on 16 vCPUs (AMD EPYC).", "Of these, the runs added for the analysis of the shells (methods run: r²SCAN+rVV10) used 7.2 vCPU-minutes.", "Of these, the runs added for the analysis of the band edges (methods run: r²SCAN+rVV10) used 8.5 vCPU-minutes.", "A calculation may also rest on runs that weren't added for it."]}}